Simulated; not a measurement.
{"formula": "CrMn2Fe", "space_group": "P4/mmm", "property": "relaxed structure and formation energy", "method": {"name": "r²SCAN", "program": "dft", "known_error": "On magnetic metals in our tests, it missed measured formation enthalpies by 0.08 eV per atom and volumes by 2% on average. Its competing phases and elements may have used any of our builds. Put on one zero, their energies agreed within 0.13 meV per atom in nine of ten, but about one magnetic run in fifty ended in another state."}, "notes": ["A learned potential took the relaxation's first steps, and DFT finished it. No distortion of lower symmetry was looked for, except any that an order of spins or orbitals brings, so the crystal may be unstable against one.", "The hull is built from a list of measured and predicted phases of these elements, in the same method. Most of those were relaxed by a learned potential and then loosely by DFT, which in a few left the potential's cell as it was.", "In our tests the cohesive energies of 22 transition metals missed by 0.4 eV per atom on average, and a compound carries its elements' errors in proportion.", "The states at the Fermi level are averaged over about 0.1 eV.", "r²SCAN puts the magnetic metals Cr, Fe and Co too low in energy beside many of their compounds, so one that has been made can seem unstable, most of all where that element is among its competing phases. In our tests, the formation energies of CoSb, Co₂P, Zr₂Co, HfCo₂, FeGe, FeSi and Cr₃Si lay about 0.1 to 0.2 eV per atom above measured ones, but those of Pt's alloys with Cr or Fe (CrPt₃, FePt, FePt₃ and Fe₃Pt) lay about as far below.", "r²SCAN can give a metal moments that are too large, or that the real one lacks, and can choose the wrong order.", "r²SCAN's large moments on Mn made several metals' volumes over 5% too large in our tests."], "values": {"formation_energy_eV_per_atom": 0.052, "energy_above_hull_meV_per_atom": 52, "cohesive_energy_eV_per_atom": 3.6, "band_gap_eV": 0.0, "states_at_fermi_level_per_eV_per_atom": 0.48, "unenhanced_sommerfeld_coefficient_mJ_per_K2_per_mol_of_atoms": 1.12, "density_g_per_cm3": 7.26, "volume_Å3_per_atom": 12.45, "magnetic_order": "ferrimagnetic", "kind_of_order_is_decided_in_this_method": true, "net_moment_μB_per_formula_unit": 4.01, "dimensions_of_bonding": 3, "is_polar": false, "nearest_neighbours_Å": {"Cr–Mn": 2.53, "Mn–Fe": 2.53}, "neighbours": {"Cr": "8 Mn at 2.53 Å, 4 Fe at 2.90 Å and 2 Cr at 2.97 Å", "Mn": "4 Cr at 2.53 Å, 4 Fe at 2.53 Å and 6 Mn (4 at 2.90 and 2 at 2.97 Å)", "Fe": "8 Mn at 2.53 Å, 4 Cr at 2.90 Å and 2 Fe at 2.97 Å"}, "lowest_mixture_of_other_formulas": [{"formula": "Mn", "share_of_atoms": 0.5}, {"formula": "Cr", "share_of_atoms": 0.25}, {"formula": "Fe", "share_of_atoms": 0.25}], "energy_above_that_mixture_meV_per_atom": 52}, "structure": {"cell": {"a": 4.098, "c": 2.966}, "sites": [["Cr", "1a", 0, 0, 0], ["Mn", "2e", 0, 0.5, 0.5], ["Fe", "1c", 0.5, 0.5, 0]], "relaxed_in": "r²SCAN", "before_relaxation": {"source": "a calculated one from the Alexandria database", "space_group": "P4/mmm", "cell": {"a": 3.947, "c": 2.948}, "sites": [["Cr", "1a", 0, 0, 0], ["Mn", "2e", 0, 0.5, 0.5], ["Fe", "1c", 0.5, 0.5, 0]]}}, "notes_on_the_results": {"notes": ["The formation energy is relative to antiferromagnetic bcc Cr, antiferromagnetic δ-Mn (lower in r²SCAN than its usual form) and ferromagnetic bcc Fe.", "Another structure of this formula, one built by analogy with a form of CrMn₂Co, in space group Fm-3m, lies 4 meV per atom below the crystal, which counts as a tie, and has nearly the same volume."]}, "run_times": {"relaxation_and_ground_state": ["The learned potential PET-OMat, first guess at the structure, which DFT may not use (4 atoms): 8 s on 4 vCPUs (AMD EPYC).", "r²SCAN single point, 3 runs (4 atoms, spin-polarised): from 14 s (180 k-points) to 32 s (784 k-points, light settings) on 4 vCPUs (AMD EPYC), summing to 67 s.", "r²SCAN relaxation (4 atoms, 784 k-points, spin-polarised, 6 steps): 14 s on 4 vCPUs (AMD EPYC).", "r²SCAN relaxation, 4 runs (spin-polarised): from 17 s (8 atoms, 384 k-points, 2 steps) to 61 s (8 atoms, 8×8×8 k-mesh, 20 steps) on 16 vCPUs (AMD EPYC), summing to 1.9 min.", "r²SCAN single point, 17 runs (spin-polarised, light settings): from 8 s (4 atoms, 980 k-points) to 20 s (8 atoms, 490 k-points) on 4 vCPUs (AMD EPYC), summing to 3.6 min.", "r²SCAN single point, 2 runs (8 atoms, spin-polarised): 8 s (8×8×8 k-mesh, light settings) and 17 s (840 k-points) on 16 vCPUs (AMD EPYC).", "r²SCAN single point with band energies (4 atoms, 4,312 k-points, bands at 373 k-points, spin-polarised): 10 s on 16 vCPUs (AMD EPYC).", "Together these used 60 vCPU-minutes."]}}